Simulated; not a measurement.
{"formula": "LaCuFeO4(O2)", "space_group": "P1", "property": "band gap and magnetic moments under pressure", "method": {"name": "r²SCAN+U (U = 2.5 eV on Fe), from cells of slightly less and more volume with the shape and atoms relaxed, at 0 K", "program": "dft", "known_error": "In our tests of r²SCAN on nine mostly stiff crystals without moments, the gap's dE/d ln V was on average 1.0 eV from the measured one and its dE/dP 7 meV per GPa, though a soft crystal's error per GPa can be many times that, and those tests say nothing of a magnet's slopes."}, "notes": ["The remaining notes are on the crystal's structure and ground state.", "r²SCAN binds monovalent Cu in oxides too weakly against divalent Cu and the metal, by about 0.1 eV for each Cu atom in our test against measurement. So it makes Cu₂O unstable against CuO and Cu, though the real one is stable.", "In our tests on oxides, the gap in r²SCAN with a U missed measured ones by 0.5 eV on average, and was about as often too wide as too narrow.", "r²SCAN+U can choose the wrong magnetic order, or give one to a crystal that really has none."], "caution": "Some of these results are doubtful; see the notes after them.", "structure": {"cell": {"a": 4.101, "b": 5.106, "c": 6.505, "alpha": 77.55, "beta": 76.06, "gamma": 72.42}, "sites": [["La", "1a", 0, 0, 0], ["Cu", "1a", 0.253, 0.1519, 0.4839], ["Fe", "1a", 0.7634, 0.7306, 0.6416], ["O", "1a", 0.2009, 0.428, 0.1009], ["O", "1a", 0.2183, 0.817, 0.6407], ["O", "1a", 0.2542, 0.4716, 0.2793], ["O", "1a", 0.5972, 0.8385, 0.9168], ["O", "1a", 0.6989, 0.9769, 0.3704], ["O", "1a", 0.9053, 0.3426, 0.6747]], "relaxed_in": "r²SCAN+U (U = 2.5 eV on Fe)", "starting_structure": "a calculated one from the Alexandria database"}, "values": {"gap_slope_with_pressure_meV_per_GPa": null, "gap_slope_with_log_volume_eV": null, "least_direct_gap_slope_with_log_volume_eV": 1.82, "log_moment_slope_with_log_volume": 0.13, "hydrostatic_bulk_modulus_GPa": 66.7}, "ground_state": {"method": "r²SCAN+U", "program": "dft", "energy_above_hull_meV_per_atom": 159, "band_gap_eV": 1.01, "magnetic_order": "antiferromagnetic"}, "notes_on_the_results": {"notes": ["With 2% less and more volume (steps of 0.02 in ln V), and the shape and atoms relaxed, in the same magnetic order, the pressure changes by +1.39 and −1.28 GPa, which is a bulk modulus of 66.7 GPa. Each 1% of volume changes a by 0.38%, b by 0.49% and c by 0.36%, and the angles too.", "The r²SCAN+U gap changes by −37 meV when squeezed and by +29 meV when stretched. Those make no single slope, as the top of the valence bands moves to another k-point when squeezed. The squeezed side alone gives a dE/d ln V of 1.86 eV and the stretched side 1.45, and neither counts as a result.", "The least direct gap changes by −38 meV when squeezed and by +35 meV when stretched, so its dE/d ln V is 1.82 eV and its dE/dP is −27.4 meV per GPa.", "The integral of the spin density's size, which is 0.66 μB per atom, changes by −0.26% when squeezed and by +0.26% when stretched, so d ln m/d ln V is 0.13."]}, "run_times": {"this_property": ["r²SCAN+U relaxation in a fixed cell, 11 runs (18 atoms, 168 k-points, spin-polarised): from 48 s (2 steps) to 2.2 min (5 steps) on 16 vCPUs, summing to 16 min.", "r²SCAN+U single point with band energies, 3 runs (18 atoms, 168 k-points, bands at 68 k-points, spin-polarised): 47 to 53 s each on 16 vCPUs (AMD EPYC), summing to 2.5 min.", "Together these used 5.0 vCPU-hours."]}}